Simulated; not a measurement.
{"formula": "Zr4NbGa3", "space_group": "I4/mcm", "property": "altermagnetism and spin splitting", "method": {"name": "r²SCAN", "program": "dft", "known_error": "Its classing of a given order agreed with a second analysis for all 137 antiferromagnets in our tests, so it is as sure as the calculated order and structure."}, "caution": "The crystal's structure or ground state is in some doubt; see the notes after the results.", "values": {"is_altermagnet": false, "largest_spin_moment_within_a_sphere_μB": 0.33}, "structure": {"cell": {"a": 10.781, "c": 5.317}, "sites": [["Zr", "16k", 0.0811, 0.2212, 0], ["Nb", "4b", 0, 0.5, 0.25], ["Ga", "4a", 0, 0, 0.25], ["Ga", "8h", 0.1581, 0.6581, 0]], "relaxed_in": "r²SCAN", "starting_structure": "a calculated one from the Materials Project"}, "ground_state": {"method": "r²SCAN", "program": "dft", "energy_above_hull_meV_per_atom": 1, "magnetic_order": "antiferromagnetic", "kind_of_order_is_decided_in_this_method": false}, "notes_on_the_results": {"notes": ["In the calculated order, spins are parallel out to 3.18 Å, and opposed in all of the Zr–Zr pairs at 3.41 Å and in all at 3.59 Å. The real crystal's pattern can be another.", "It isn't an altermagnet, since a translation takes one spin's atoms to the other's, which makes the two spins' bands the same at every k-point. None of the orders that were searched is one.", "The remaining notes are on the crystal's structure and ground state.", "The magnetic order is undecided, since the lowest states are too close to rank with confidence. DFT often gives a metal weak moments that the real one lacks, so this one's may not be real."]}}